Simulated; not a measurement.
{"formula": "C16H14Cl2O2", "space_group": "P-1", "property": "electric field gradients and quadrupole couplings", "method": {"name": "r²SCAN+rVV10", "program": "dft", "known_error": "In our tests on 74 crystals, 83 quadrupole couplings of various elements lay typically 10% from the measured ones, and within 25% four times in five, though small ones can be far off."}, "notes": ["The gradients are for atoms at rest. Vzz is the tensor's principal value of largest size. A coupling is the size of eQVzz/h, for the isotope's tabulated quadrupole moment Q (Stone, IAEA, INDC(NDS)-0833, 2021). A site's number counts its element's sites in the structure's order.", "Our tests had no ²H. Where water or a CH₃, NH₃ or NH₄ group turns, a measured coupling is an average, and can be far smaller.", "The remaining notes are on the crystal's structure and ground state.", "In a crystal of molecules, the gap in r²SCAN+rVV10 was typically 35 to 45% narrower than by G₀W₀ in our tests."], "caution": "Some of these results are doubtful; see the notes after them.", "values": {"sites": {"C1": {"Vzz_1e21_V_per_m2": -1.0, "asymmetry": 0.16}, "C2": {"Vzz_1e21_V_per_m2": 2.92, "asymmetry": 0.19}, "C3": {"Vzz_1e21_V_per_m2": 2.21, "asymmetry": 0.41}, "C4": {"Vzz_1e21_V_per_m2": 2.89, "asymmetry": 0.13}, "C5": {"Vzz_1e21_V_per_m2": 2.52, "asymmetry": 0.54}, "C6": {"Vzz_1e21_V_per_m2": 3.56, "asymmetry": 0.9}, "C7": {"Vzz_1e21_V_per_m2": -3.46, "asymmetry": 0.8}, "C8": {"Vzz_1e21_V_per_m2": 3.01, "asymmetry": 0.11}, "C9": {"Vzz_1e21_V_per_m2": 2.93, "asymmetry": 0.08}, "C10": {"Vzz_1e21_V_per_m2": 3.09, "asymmetry": 0.08}, "C11": {"Vzz_1e21_V_per_m2": 2.57, "asymmetry": 0.28}, "C12": {"Vzz_1e21_V_per_m2": 4.09, "asymmetry": 0.21}, "C13": {"Vzz_1e21_V_per_m2": 4.11, "asymmetry": 0.17}, "C14": {"Vzz_1e21_V_per_m2": 2.68, "asymmetry": 0.26}, "C15": {"Vzz_1e21_V_per_m2": 2.48, "asymmetry": 0.26}, "C16": {"Vzz_1e21_V_per_m2": -3.6, "asymmetry": 0.73}, "H1": {"Vzz_1e21_V_per_m2": 2.64, "asymmetry": 0.01, "isotope": "2H", "quadrupole_coupling_size_MHz": 0.182, "highest_NQR_line_MHz": 0.137}, "H2": {"Vzz_1e21_V_per_m2": 2.87, "asymmetry": 0.05, "isotope": "2H", "quadrupole_coupling_size_MHz": 0.199, "highest_NQR_line_MHz": 0.152}, "H3": {"Vzz_1e21_V_per_m2": 2.82, "asymmetry": 0.06, "isotope": "2H", "quadrupole_coupling_size_MHz": 0.195, "highest_NQR_line_MHz": 0.149}, "H4": {"Vzz_1e21_V_per_m2": 2.87, "asymmetry": 0.07, "isotope": "2H", "quadrupole_coupling_size_MHz": 0.198, "highest_NQR_line_MHz": 0.152}, "H5": {"Vzz_1e21_V_per_m2": 2.83, "asymmetry": 0.06, "isotope": "2H", "quadrupole_coupling_size_MHz": 0.196, "highest_NQR_line_MHz": 0.15}, "H6": {"Vzz_1e21_V_per_m2": 2.87, "asymmetry": 0.06, "isotope": "2H", "quadrupole_coupling_size_MHz": 0.198, "highest_NQR_line_MHz": 0.151}, "H7": {"Vzz_1e21_V_per_m2": 2.65, "asymmetry": 0.06, "isotope": "2H", "quadrupole_coupling_size_MHz": 0.183, "highest_NQR_line_MHz": 0.14}, "H8": {"Vzz_1e21_V_per_m2": 2.5, "asymmetry": 0.02, "isotope": "2H", "quadrupole_coupling_size_MHz": 0.173, "highest_NQR_line_MHz": 0.13}, "H9": {"Vzz_1e21_V_per_m2": 2.87, "asymmetry": 0.07, "isotope": "2H", "quadrupole_coupling_size_MHz": 0.198, "highest_NQR_line_MHz": 0.152}, "H10": {"Vzz_1e21_V_per_m2": 2.75, "asymmetry": 0.06, "isotope": "2H", "quadrupole_coupling_size_MHz": 0.19, "highest_NQR_line_MHz": 0.145}, "H11": {"Vzz_1e21_V_per_m2": 2.83, "asymmetry": 0.07, "isotope": "2H", "quadrupole_coupling_size_MHz": 0.195, "highest_NQR_line_MHz": 0.15}, "H12": {"Vzz_1e21_V_per_m2": 2.86, "asymmetry": 0.07, "isotope": "2H", "quadrupole_coupling_size_MHz": 0.198, "highest_NQR_line_MHz": 0.151}, "H13": {"Vzz_1e21_V_per_m2": 2.7, "asymmetry": 0.06, "isotope": "2H", "quadrupole_coupling_size_MHz": 0.187, "highest_NQR_line_MHz": 0.143}, "H14": {"Vzz_1e21_V_per_m2": 2.61, "asymmetry": 0.05, "isotope": "2H", "quadrupole_coupling_size_MHz": 0.18, "highest_NQR_line_MHz": 0.138}, "O1": {"Vzz_1e21_V_per_m2": -18.7, "asymmetry": 0.86, "isotope": "17O", "quadrupole_coupling_size_MHz": 11.6, "highest_NQR_line_MHz": 3.13}, "O2": {"Vzz_1e21_V_per_m2": -19.3, "asymmetry": 0.93, "isotope": "17O", "quadrupole_coupling_size_MHz": 12.0, "highest_NQR_line_MHz": 3.21}, "Cl1": {"Vzz_1e21_V_per_m2": 34.5, "asymmetry": 0.13, "Vzz_axis": "towards a neighbouring C", "isotope": "35Cl", "quadrupole_coupling_size_MHz": 68.1, "highest_NQR_line_MHz": 34.1}, "Cl2": {"Vzz_1e21_V_per_m2": 34.3, "asymmetry": 0.1, "Vzz_axis": "towards a neighbouring C", "isotope": "35Cl", "quadrupole_coupling_size_MHz": 67.7, "highest_NQR_line_MHz": 33.9}}}, "structure": {"cell": {"a": 7.353, "b": 10.005, "c": 11.04, "alpha": 64.11, "beta": 84.1, "gamma": 70.77}, "sites": [["C", "2i", 0.0112, 0.2016, 0.1806], ["C", "2i", 0.025, 0.2837, 0.3669], ["C", "2i", 0.0748, 0.2912, 0.239], ["C", "2i", 0.0904, 0.3624, 0.4213], ["C", "2i", 0.1563, 0.0404, 0.2156], ["C", "2i", 0.193, 0.8063, 0.7856], ["C", "2i", 0.1945, 0.3811, 0.1686], ["C", "2i", 0.2057, 0.4533, 0.3475], ["C", "2i", 0.2142, 0.9841, 0.1178], ["C", "2i", 0.2356, 0.9458, 0.3466], ["C", "2i", 0.2581, 0.4632, 0.22], ["C", "2i", 0.331, 0.9836, 0.7849], ["C", "2i", 0.3622, 0.9635, 0.6551], ["C", "2i", 0.3549, 0.8396, 0.1482], ["C", "2i", 0.3756, 0.801, 0.3794], ["C", "2i", 0.4368, 0.7513, 0.2783], ["H", "2i", 0.0016, 0.267, 0.0709], ["H", "2i", 0.0502, 0.3529, 0.5214], ["H", "2i", 0.0656, 0.7862, 0.5749], ["H", "2i", 0.151, 0.0545, 0.0158], ["H", "2i", 0.19, 0.9856, 0.4249], ["H", "2i", 0.2562, 0.516, 0.3887], ["H", "2i", 0.228, 0.0986, 0.7688], ["H", "2i", 0.2943, 0.6886, 0.8064], ["H", "2i", 0.3486, 0.5327, 0.1607], ["H", "2i", 0.3495, 0.0716, 0.5648], ["H", "2i", 0.4009, 0.7981, 0.0709], ["H", "2i", 0.4385, 0.7291, 0.4811], ["H", "2i", 0.4639, 0.9648, 0.8344], ["H", "2i", 0.5003, 0.8742, 0.6599], ["O", "2i", 0.2052, 0.9108, 0.6513], ["O", "2i", 0.2496, 0.8632, 0.8685], ["Cl", "2i", 0.271, 0.3912, 0.011], ["Cl", "2i", 0.3732, 0.4224, 0.6853]], "relaxed_in": "r²SCAN+rVV10", "starting_structure": "a measured one from the Crystallography Open Database"}, "ground_state": {"method": "r²SCAN+rVV10", "program": "dft", "energy_above_hull_meV_per_atom": 223, "magnetic_order": "none"}, "notes_on_the_results": {"notes": ["By Löwdin's projections, Cl1's p orbital along the axis of Vzz holds 1.28 electrons, and the two across it 1.93 each on average; Cl2's p orbital along the axis of Vzz holds 1.28 electrons, and the two across it 1.94 each on average. These counts move charge from anions to cations, so they compare only between sites with like neighbours, and to about 0.03 electron. In our tests such counts followed large changes of a gradient, but not always those of about 10%.", "Where the asymmetry is near 1, Vzz's sign and axis say little.", "The remaining notes are on the crystal's structure and ground state.", "Its volume ends 7% smaller than in the measured structure from which it began. The calculation leaves out thermal and zero-point expansion."]}, "run_times": {"this_property": ["r²SCAN+rVV10 single point with electric field gradients (68 atoms, 60 k-points): 14 s on 16 vCPUs (AMD EPYC).", "r²SCAN+rVV10 single point (68 atoms, 60 k-points): 51 s on 16 vCPUs (Intel Xeon).", "Together these used 17 vCPU-minutes."]}}